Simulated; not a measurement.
{"title": "Selective deposition: a molecule's loss from a full layer of pyridine on bare TiN(100), by H₂ [hydrogen]", "notation": "A star marks what is bound to the surface. Where an atom or a bond is called the face's, it may be the layer's.", "scope": "Only a few sorts of loss were searched, and “the by-product” is whatever leaves the layer. The co-reactant has to react within the layer. Any that splits elsewhere on the metal and diffuses in is left out. No other isomer of what leaves was searched.", "series": [{"series": "Selective deposition: a molecule's loss from a layer of pyridine on each surface, by H₂ [hydrogen]", "what_changes": "the surface"}, {"series": "Selective deposition: a molecule's loss from a layer of each inhibitor on bare TiN(100), by H₂ [hydrogen]", "what_changes": "the inhibitor"}, {"series": "Selective deposition: a molecule's loss from a layer of pyridine on bare TiN(100), by each co-reactant", "what_changes": "the co-reactant"}], "method": {"slab": "The slab was cut from the bulk crystal, with 4 atomic layers. The lowest 2 are held at the bulk's places. Its pattern was then repeated in a wider cell. It carries a layer of C₅H₄N from pyridine, held by C–Ti and N–Ti bonds (pyridine → C₅H₄N* + ½ H₂), with 8 in the cell, or 4.5 per nm². Learned potentials proposed that packing, and it's full by our own criterion. For each sort of loss up to three molecules were tried, from the half that the potential finds better held (or the nearest pairs, for a disulfide), and the easiest is given. A weaker one may go sooner, and the last ones later. For this record DFT relaxed all but the 80 held atoms of the slab's 240 (Ti₈₀C₄₀H₃₂N₈₈), in a periodic cell of 13.36 by 13.36 Å at 90° (1.78 nm²) that is 27.5 Å high.", "dft": "Plane-wave PAW DFT, with a cutoff of 510 eV (around which the plane waves fade out), a 2×2 mesh of k-points shifted from Γ by 0.5 and 0.5 of a step, Gaussian smearing of 0.2 eV and a dipole correction. Each gas is one molecule in a box, at the same cutoff. Structures were converged on r²SCAN+rVV10's own forces, to 0.03 eV/Å unless a doubt says otherwise, by our optimiser, in which a learned potential only chooses the next point. Each energy is then a single point with a search for lower electronic states, magnetic ones included. The values in optB88-vdW, rev-vdW-DF2 and RPBE are such single points on r²SCAN+rVV10's structures, and not those methods' own minima or saddles. RPBE has no dispersion term, so can put a state that dispersion binds, as it does a large adsorbed molecule, far too high.", "search_for_poses": "The bound state is the lowest unreacted one that the searches for reactions met, so only places near the reacting sites were tried.", "search_for_reactions": "The sorts of reaction were chosen by rule, from the molecule's groups and the face's sites. Each was searched with the potential PET-MAD (PET-MAD-S 1.6, learned from r²SCAN without spin), with D3(BJ) added, from many docked starts at a few sites of each kind, by climbing from half-made bonds and by driving them. DFT followed the likeliest paths of the likeliest sorts, going by their tops and by how firmly their products are held. A product is its own path's, and a lower one may lie at another site. A saddle has a negative curvature in DFT, and was followed down on both sides. No barrier was searched for between the gas, the bound state and a path's own start. A lower path, or another reaction altogether, may exist.", "warnings": "The optimiser's points go through the program's interface for dynamics, which can warn of a trajectory's energy whenever the search jumps to an unrelated structure. A real change of electronic state at a given structure shows against its single point, and is then listed as a doubt.", "states": "All of these are r²SCAN+rVV10's, unless a key names another method. An atom's number is its place in the cell, and a bonded neighbour is any atom within about 1.3 times the sum of the covalent radii, which at a saddle can be a mere contact. Energies count from the surface before the step, with any arriving gas far away. An imaginary wavenumber is from DFT's curvature along a direction that the optimiser's model gave, so its size is a lower limit. Where a molecule has no bound empty level, its LUMO is a state of its box. A d band's centre is taken from 10 eV below the Fermi level to 5 eV above. The dipole is the whole cell's, and is positive where its positive end is on top. Lists of vibrations hold the other atoms still, and so can give a smaller imaginary one. Positions are those of the molecule and the atoms that hold it, with the vacuum along +z."}, "known_errors": ["This method's transition states missed our check against measurements: r²SCAN+rVV10 put 18 of 19, mostly of small molecules on silicon and metals, lower against the gas than experiments do, and was off by 0.38 eV on average (76% of their mean size, or 3.7 decades in a rate at 250 °C), and rev-vdW-DF2 by 0.30 eV (59%). A second check judged r²SCAN+rVV10's mean errors by pass marks that we fixed beforehand. Its measurements are mostly of small molecules, and its desorptions mostly of weakly bound ones, near 200 K. The 55 free-energy barriers to desorption from metals were 22% off, mostly too high, which passes, but is no better than guessing one value for all (rev-vdW-DF2 was 30% off, mostly too low, and misses). Without Au and Ag r²SCAN+rVV10's error is 32%, which would miss. The 31 on bare oxides and graphite were 18% off, which passes (rev-vdW-DF2 was 29% off, and misses). The 20 prefactors of desorption were 1.5 decades off, mostly too high, which only just passes, but is no better than guessing one value for all. The 16 free-energy barriers to a first reaction on metals were 26% off, mostly too low, which misses (rev-vdW-DF2 was 26% off, mostly too low, and misses). The 14 free-energy barriers to a layer's decomposition on metals were 51% off, mostly too high, which misses, and is no better than guessing one value for all (rev-vdW-DF2 was 50% off, and misses). The worst was four times too high, in a perfect layer that left its fragments no free site, and 3 more layers gave no value. The 10 chances that a precursor reacts at a collision were 4.2 decades off, too high in 8, which misses, and is no better than guessing one value for all (rev-vdW-DF2 was 4.0 decades off, too high in 8, and misses). About half of those references are our estimates from the dose that saturates a face, whereas the calculation is for its best site. The 12 chances that H₂ or CH₄ reacts at a collision with a metal were 1.6 decades off, too high in 12, which passes (rev-vdW-DF2 was 1.0 decades off, too high in 10, and passes). The 43 full layers' densities were 27% off, which misses. On metals the outcome was right for 42 of 43 molecules that react on heating, and 18 of 27 that leave whole, which misses. Another 5 of its slowest cases hadn't ended. No rate was checked for a precursor of Mo, Ru or Hf, on a native oxide, or for any precursor on a layer.", "Outside the rates, energies are electronic ones, extrapolated to no smearing, with no zero-point, thermal or entropy terms and no spin–orbit coupling. They hold for this slab and coverage, and the slab's size wasn't varied for this case.", "The layer is one small, perfect patch, and its neighbours' rearranging adds noise to every energy. A molecule beside a gap, a step or an earlier loss may go much sooner. One that has made further bonds to the face or to its neighbours, which this layer leaves out, may go much later.", "These are calculated steps on ideal slabs, and no forecast of whether or where a film grows, even where the methods agree. A rule that we built on such steps called 22 of 50 published cases of selective deposition rightly (44%), where always saying “no selectivity” gets 25."], "binding": {"value": {"quantity": "adsorption energy, which is negative where it binds. With its sign turned it's the barrier to desorption, if none lies in the way of adsorption", "eV": {"r²SCAN+rVV10": -0.18, "optB88-vdW": -0.14, "rev-vdW-DF2": -0.12, "RPBE": 0.25}, "agreement": "The slab's 3 methods with dispersion agree on the sign, and span 0.06 eV, or 33% of r²SCAN+rVV10's value. RPBE, without dispersion, has the opposite sign to r²SCAN+rVV10."}, "held_by": "no bond or hydrogen bond, going by distances", "shortest_distances_Å": {"its H to the face's Ti": 2.16}, "states": {"the surface alone": {"bonded_neighbours_Å": {"Ti135": "N115 1.98, N147 2.08, N141 2.10, N153 2.12, N152 2.12"}, "bader_charges_e": {"Ti135": 1.86}, "work_function_eV": 2.48, "d_band_centres_from_the_fermi_level_eV": {"Ti135": 0.56}, "dipole_e_Å": 0.0}, "the free molecule": {"bonded_neighbours_Å": {"H241": "H242 0.74", "H242": "H241 0.74"}, "bader_charges_e": {"H241": 0.0, "H242": 0.0}, "homo_lumo_gap_eV": {"r²SCAN+rVV10": 10.91}}, "the bound molecule": {"bonded_neighbours_Å": {"Ti135": "N115 2.03, N147 2.08, N141 2.10, N153 2.13, N152 2.13", "H241": "H242 0.76", "H242": "H241 0.76"}, "bader_charges_e": {"Ti135": 1.85, "H241": -0.04, "H242": 0.01, "sum over the atoms from the gas": -0.03}, "work_function_eV": 2.47, "dipole_e_Å": 0.01}}, "vibrations": {"method": "r²SCAN+rVV10, harmonic, with imaginary wavenumbers written as negative", "moving_atoms": "H2", "zero_point_energy_less_the_reactants_eV": 0.13, "wavenumbers_per_cm": [4089, 955, 563, 415, 329, 241]}, "positions_Å": "N115 4.00 5.33 10.23; Ti135 4.00 5.33 12.26; N141 5.99 4.64 12.28; N147 2.02 5.96 12.28; N152 3.33 3.31 12.44; N153 4.67 7.34 12.40; H241 3.68 5.39 14.39; H242 4.43 5.50 14.39"}, "reactions": [{"sort": "the group's replacement by the co-reactant", "equation": "C₅H₄N* + H₂ → pyridine + H*", "reacting_bonds": {"where_the_path's_search_began": "at a Ti atom bonded to five N, for the first molecule that was tried", "bonds_to_form": ["H242–C213"], "bonds_to_break": ["H241–H242"], "pairs_that_the_search_drew_together": ["H241–Ti135"], "bonds_free_to_break_or_stay": ["C213–Ti136", "N214–Ti139"]}, "outcome": "One saddle was found on the path.", "values": [{"quantity": "barrier, from the bound molecule to the highest saddle", "eV": {"r²SCAN+rVV10": 0.65, "optB88-vdW": 0.68, "rev-vdW-DF2": 0.62, "RPBE": 0.62}, "agreement": "The slab's 3 methods with dispersion span 0.06 eV, or 9% of r²SCAN+rVV10's value."}, {"quantity": "energy of the highest saddle, from the reactants apart", "eV": {"r²SCAN+rVV10": 0.47, "optB88-vdW": 0.54, "rev-vdW-DF2": 0.5, "RPBE": 0.88}, "agreement": "The slab's 3 methods with dispersion agree on the sign, and span 0.07 eV, or 15% of r²SCAN+rVV10's value. RPBE, without dispersion, has the same sign as r²SCAN+rVV10."}, {"quantity": "reaction energy with all the products on the surface, from the reactants apart", "eV": {"r²SCAN+rVV10": -0.5, "optB88-vdW": -0.42, "rev-vdW-DF2": -0.4, "RPBE": -0.12}, "agreement": "The slab's 3 methods with dispersion agree on the sign, and span 0.10 eV, or 20% of r²SCAN+rVV10's value. RPBE, without dispersion, has the same sign as r²SCAN+rVV10."}, {"quantity": "reaction energy with the by-product in the gas, from the reactants apart", "eV": {"r²SCAN+rVV10": 0.79, "optB88-vdW": 0.88, "rev-vdW-DF2": 0.69, "RPBE": -0.76}, "agreement": "The slab's 3 methods with dispersion agree on the sign, and span 0.19 eV, or 24% of r²SCAN+rVV10's value. RPBE, without dispersion, has the opposite sign to r²SCAN+rVV10."}, {"quantity": "desorption energy of the by-product, which includes the surface's relaxation afterwards, with no barrier searched for", "eV": {"r²SCAN+rVV10": 1.29, "optB88-vdW": 1.3, "rev-vdW-DF2": 1.1, "RPBE": -0.65}, "agreement": "The slab's 3 methods with dispersion agree on the sign, and span 0.20 eV, or 16% of r²SCAN+rVV10's value. RPBE, without dispersion, has the opposite sign to r²SCAN+rVV10."}], "states": [{"state": "the path's start", "is": "a minimum", "energy_eV": -0.18, "lengths_Å": {"H242–C213": 2.6, "H241–H242": 0.76, "H241–Ti135": 2.16, "C213–Ti136": 2.22, "N214–Ti139": 2.2}, "bonded_neighbours_Å": {"Ti135": "N115 2.03, N147 2.08, N141 2.10, N153 2.13, N152 2.13", "Ti136": "N154 2.10, N153 2.10, N141 2.13, N142 2.15, N116 2.16, C213 2.22", "Ti139": "N144 2.09, N119 2.11, N145 2.11, N142 2.13, N141 2.13, N214 2.20", "C213": "N214 1.38, C212 1.40, Ti136 2.22", "N214": "C215 1.33, C213 1.38, Ti139 2.20", "H241": "H242 0.76", "H242": "H241 0.76"}, "bader_charges_e": {"Ti135": 1.85, "Ti136": 1.93, "Ti139": 1.94, "C213": 0.17, "N214": -1.34, "H241": -0.04, "H242": 0.01, "sum over the atoms from the gas": -0.03}, "work_function_eV": 2.47, "dipole_e_Å": 0.01}, {"state": "the saddle", "is": "a saddle", "energy_eV": 0.47, "lengths_Å": {"H242–C213": 1.44, "H241–H242": 0.99, "H241–Ti135": 1.94, "C213–Ti136": 2.55, "N214–Ti139": 2.21}, "angles_deg": {"H241–H242–C213": 158, "Ti136–C213–H242": 70}, "imaginary_wavenumber_per_cm": 1031, "bonded_neighbours_Å": {"Ti135": "H241 1.94, N115 2.08, N147 2.09, N141 2.10, N152 2.13, N153 2.13", "Ti136": "N116 2.08, N154 2.09, N153 2.11, N142 2.12, N141 2.13, C213 2.55", "Ti139": "N144 2.09, N119 2.10, N141 2.10, N145 2.12, N142 2.12, N214 2.21", "C213": "N214 1.38, C212 1.40, Ti136 2.55", "N214": "C215 1.34, C213 1.38, Ti139 2.21", "H241": "H242 0.99, Ti135 1.94", "H242": "H241 0.99"}, "bader_charges_e": {"Ti135": 1.88, "Ti136": 1.89, "Ti139": 1.94, "C213": 0.2, "N214": -1.31, "H241": -0.39, "H242": 0.23}, "work_function_eV": 2.47, "dipole_e_Å": 0.01}, {"state": "the path's end", "is": "a minimum", "energy_eV": -0.5, "lengths_Å": {"H242–C213": 1.09, "H241–H242": 2.2, "H241–Ti135": 1.78, "C213–Ti136": 3.38, "N214–Ti139": 2.27}, "bonded_neighbours_Å": {"Ti135": "H241 1.78, N141 2.10, N147 2.10, N152 2.13, N153 2.13, N115 2.19", "Ti136": "N116 1.98, N154 2.07, N153 2.10, N142 2.12, N141 2.12", "Ti139": "N144 2.09, N119 2.09, N141 2.10, N142 2.11, N145 2.12, N214 2.27", "C213": "H242 1.09, N214 1.35, C212 1.38", "N214": "C215 1.34, C213 1.35, Ti139 2.27", "H241": "Ti135 1.78", "H242": "C213 1.09"}, "bader_charges_e": {"Ti135": 1.92, "Ti136": 1.85, "Ti139": 1.93, "C213": 0.52, "N214": -1.33, "H241": -0.53, "H242": 0.08}, "work_function_eV": 2.42, "dipole_e_Å": 0.06}, {"state": "the surface after the step", "is": "a minimum", "lengths_Å": {"H241–Ti135": 1.77}, "bonded_neighbours_Å": {"Ti135": "H241 1.77, N147 2.10, N141 2.12, N152 2.12, N153 2.14, N115 2.21", "Ti136": "N116 1.98, N154 2.09, N153 2.11, N141 2.11, N142 2.11", "Ti139": "N119 1.97, N144 2.08, N145 2.11, N142 2.11, N141 2.11", "H241": "Ti135 1.77"}, "bader_charges_e": {"Ti135": 1.92, "Ti136": 1.87, "Ti139": 1.87, "H241": -0.52}, "work_function_eV": 2.65, "dipole_e_Å": -0.16}, {"state": "the leaving gas", "is": "a molecule of C₅H₅N", "lengths_Å": {"H242–C213": 1.09}, "bonded_neighbours_Å": {"C213": "H242 1.09, N214 1.33, C212 1.39", "N214": "C213 1.33, C215 1.33", "H242": "C213 1.09"}, "bader_charges_e": {"C213": 0.58, "N214": -1.24, "H242": 0.03}, "homo_lumo_gap_eV": {"r²SCAN+rVV10": 4.56}}], "vibrations_at_its_top": {"method": "r²SCAN+rVV10, harmonic, with imaginary wavenumbers written as negative", "moving_atoms": "C5H6N", "zero_point_energy_less_the_reactants_eV": 0.07, "wavenumbers_per_cm": [3179, 3154, 3147, 3134, 1589, 1562, 1469, 1463, 1432, 1381, 1298, 1240, 1213, 1166, 1111, 1069, 1055, 1030, 992, 977, 952, 884, 759, 726, 665, 642, 587, 449, 396, 225, 220, 177, 137, 116, 71, -1030]}, "positions_Å": {"the saddle": "N115 4.00 5.33 10.24; N116 6.67 6.68 10.25; N119 8.02 4.01 10.24; Ti135 4.02 5.32 12.32; Ti136 6.67 6.66 12.33; Ti139 8.01 4.03 12.34; N141 6.00 4.64 12.23; N142 8.70 6.04 12.32; N144 7.39 2.04 12.26; N145 10.02 3.36 12.41; N147 2.03 5.96 12.28; N152 3.34 3.31 12.44; N153 4.68 7.35 12.38; N154 7.30 8.65 12.27; C211 7.49 5.64 17.01; C212 6.71 6.15 15.98; C213 6.81 5.68 14.67; N214 7.69 4.64 14.43; C215 8.46 4.16 15.42; C216 8.40 4.63 16.72; H217 7.39 6.02 18.02; H218 5.98 6.93 16.19; H219 9.13 3.36 15.14; H220 9.04 4.20 17.48; H241 4.48 5.39 14.21; H242 5.45 5.60 14.20", "the surface after the step": "N115 4.00 5.33 10.24; N116 6.67 6.68 10.24; N119 8.02 4.01 10.23; Ti135 4.02 5.32 12.45; Ti136 6.67 6.67 12.22; Ti139 8.03 4.02 12.21; N141 6.03 4.67 12.35; N142 8.67 6.01 12.39; N144 7.40 2.04 12.23; N145 10.02 3.35 12.40; N147 2.02 5.96 12.28; N152 3.34 3.31 12.42; N153 4.68 7.35 12.38; N154 7.30 8.66 12.25; H241 4.04 5.31 14.21"}}], "rates": {"about": "Rates are by transition-state theory, from each named method's energies on r²SCAN+rVV10's structures, with a value for each temperature. The spread is the range of the methods' logarithms. rev-vdW-DF2 and optB88-vdW are close kin, so their agreement shows little. Gases are ideal, with their translation, rigid rotation, symmetry number and spin. Calculated vibrations are r²SCAN+rVV10's harmonic ones, of the whole molecule and of the surface's light atoms that it engages. A small imaginary one counts as real, and any under 50 cm⁻¹ is raised to that. Every site is taken to cover 0.2 nm², to match the calculated one, to ignore its neighbours and to trap each molecule that strikes it while it's empty. Desorption follows from that by detailed balance. “At once” marks a constant over kT/h, about 10¹³ s⁻¹, where this theory fails and no spread is given. A reaction's rate is how fast an unreacted site is converted for good, if that were its only reaction. A layer's group that leaves as a molecule counts as lost only once it's in the gas. The rate includes the wait for a molecule, so it can't exceed the collisions, and methods that all reach that limit may still differ on the barrier. Tunnelling, other conformers and a weakly bound molecule's free gliding are left out, so the spread isn't the whole error. These are single steps on an ideal face, and not rates of growth.", "celsius": [150, 250, 350, 450], "gas_pressure_Pa": 10, "log10_collisions_with_a_site_per_second": [5.3, 5.2, 5.2, 5.1], "the_whole_molecule": {"vibrations": "calculated", "entropy_of_adsorption_J_per_mol_K_at_250_C_and_1_bar": -110, "desorption": {"log10_rate_constant_per_second": {"r²SCAN+rVV10": ["at once", "at once", "at once", "at once"], "rev-vdW-DF2": ["at once", "at once", "at once", "at once"], "optB88-vdW": ["at once", "at once", "at once", "at once"]}}, "log10_share_of_sites_taken_if_it_did_not_react": {"r²SCAN+rVV10": [-8.6, -8.9, -9.0, -9.1], "rev-vdW-DF2": [-9.3, -9.4, -9.5, -9.5], "optB88-vdW": [-9.1, -9.2, -9.3, -9.4], "spread": [0.7, 0.5, 0.5, 0.4]}}, "reactions": [{"equation": "C₅H₄N* + H₂ → pyridine + H*", "vibrations": "calculated", "over_its_transition_state_from_the_bound_molecule": {"log10_prefactor_per_second_at_250_C": 12.2, "arrhenius_activation_energy_eV_at_250_C": {"r²SCAN+rVV10": 0.56, "rev-vdW-DF2": 0.54, "optB88-vdW": 0.59}, "log10_rate_constant_per_second": {"r²SCAN+rVV10": [5.5, 6.8, 7.7, 8.3], "rev-vdW-DF2": [5.9, 7.1, 7.9, 8.5], "optB88-vdW": [5.2, 6.5, 7.5, 8.1], "spread": [0.7, 0.6, 0.4, 0.4]}}, "log10_reverse_rate_constant_per_second": {"r²SCAN+rVV10": [2.8, 4.7, 6.0, 6.9], "rev-vdW-DF2": [3.6, 5.4, 6.5, 7.4], "optB88-vdW": [3.0, 4.8, 6.1, 7.0], "spread": [0.8, 0.7, 0.5, 0.5]}, "desorption_of_its_by_product": {"log10_prefactor_per_second_at_250_C": 17.5, "arrhenius_activation_energy_eV_at_250_C": {"r²SCAN+rVV10": 1.18, "rev-vdW-DF2": 0.98, "optB88-vdW": 1.18}, "log10_rate_constant_per_second": {"r²SCAN+rVV10": [3.5, 6.2, 8.0, 9.3], "rev-vdW-DF2": [5.8, 8.1, 9.6, 10.6], "optB88-vdW": [3.4, 6.2, 8.0, 9.3], "spread": [2.4, 1.9, 1.6, 1.3]}}, "log10_chance_that_a_colliding_molecule_reacts_before_it_leaves": {"r²SCAN+rVV10": [-8.4, -7.3, -6.5, -5.9], "rev-vdW-DF2": [-8.7, -7.5, -6.7, -6.1], "optB88-vdW": [-9.3, -7.9, -7.0, -6.4], "spread": [0.9, 0.6, 0.5, 0.5]}, "log10_rate_per_site_per_second": {"r²SCAN+rVV10": [-3.2, -2.1, -1.3, -0.8], "rev-vdW-DF2": [-3.5, -2.3, -1.6, -1.0], "optB88-vdW": [-4.0, -2.7, -1.9, -1.2], "spread": [0.8, 0.6, 0.6, 0.4]}}]}, "run_times": ["r²SCAN+rVV10 relaxation, with the learned potential PET-MAD choosing the steps, 5 runs (231 to 242 atoms): 331 to 603 s each on 16 vCPUs (AMD EPYC).", "r²SCAN+rVV10 single point, with a search for lower electronic states, 8 runs (231 to 242 atoms): 1,329 to 1,831 s each on 16 vCPUs (AMD EPYC, Intel Xeon).", "r²SCAN+rVV10 relaxation of a molecule in the DFT code, with the learned potential PET-MAD choosing the steps, 2 runs (2 to 11 atoms): 15 to 64 s each on 8 vCPUs (AMD EPYC, Intel Xeon).", "r²SCAN+rVV10 single point of a molecule in the DFT code, with a search for lower electronic states, 2 runs (2 to 11 atoms): 15 to 97 s each on 8 vCPUs (AMD EPYC, Intel Xeon).", "search for the step's paths with the learned potential PET-MAD and D3(BJ) (242 atoms): 6,601 s on 32 vCPUs (AMD EPYC).", "r²SCAN+rVV10 search for saddles and their ends in the DFT code, with the learned potential PET-MAD choosing the steps (242 atoms): 4,465 s on 16 vCPUs (AMD EPYC).", "anneals by molecular dynamics, and relaxations with a learned potential, and not DFT (231 atoms): 60 s on one shared H100.", "rev-vdW-DF2 single point of a molecule in the DFT code, with a search for lower electronic states, 2 runs (2 to 11 atoms): 9 to 30 s each on 8 vCPUs (AMD EPYC).", "optB88-vdW single point of a molecule in the DFT code, with a search for lower electronic states, 2 runs (2 to 11 atoms): 10 to 25 s each on 8 vCPUs (AMD EPYC).", "RPBE single point of a molecule in the DFT code, with a search for lower electronic states, 2 runs (2 to 11 atoms): 5 to 21 s each on 8 vCPUs (AMD EPYC).", "rev-vdW-DF2 single point, with a search for lower electronic states (240 atoms): 479 s on 16 vCPUs (AMD EPYC).", "optB88-vdW single point, with a search for lower electronic states (240 atoms): 745 s on 16 vCPUs (AMD EPYC).", "RPBE single point, with a search for lower electronic states (240 atoms): 561 s on 16 vCPUs (AMD EPYC).", "rev-vdW-DF2 single points on 4 structures in the DFT code, with a search for lower electronic states (242 atoms): 2,083 s on 16 vCPUs (AMD EPYC).", "optB88-vdW single points on 4 structures in the DFT code, with a search for lower electronic states (242 atoms): 3,006 s on 16 vCPUs (AMD EPYC).", "RPBE single points on 4 structures in the DFT code, with a search for lower electronic states (242 atoms): 2,301 s on 16 vCPUs (AMD EPYC).", "r²SCAN+rVV10 force constants by finite differences in the DFT code, 5 runs (231 to 242 atoms): 627 to 7,383 s each on 16 vCPUs (AMD EPYC, Intel Xeon).", "r²SCAN+rVV10 force constants by finite differences in the DFT code, 2 runs (2 to 11 atoms): 29 to 267 s each on 8 vCPUs (AMD EPYC)."]}